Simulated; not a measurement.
{"material": "amorphous Al₂O₃ on 4H-SiC", "family": "amorphous insulators on GaN and silicon carbide", "design": {"channel": "4H-SiC", "host": "Al", "guest": null, "share": 0.5, "nitrogen": 0}, "what": "one cell of amorphous Al₂O₃", "formula": "Al50O75", "method": "Quenched from the melt with the learned potential PET-MAD, which also gave the vibrations, and relaxed with its cell in r²SCAN (our DFT code). The gap with vibrations is from one snapshot, so its difference from the gap at rest is noisy. A gap is at Γ. It passes over one filled level for every 20 anions, and up to as many empty ones that are spread over fewer than ten atoms. Our DFT code is version 0.2.0, and VASP is version 6.6.1, in our patched build r10. PET-MAD gives forces in two ways, as the gradient of its energy and by a quicker direct prediction, which needn't agree with it. This cell was quenched with the gradient, and the glasses in the method's own check against measurements with the direct forces. The optical permittivity is from r²SCAN in VASP.", "check_against_measurements": {"summary": "Barriers for holes were compared with 18 photoemission values from three groups, mostly of simple oxides on GaN. A change of insulator within one group's values was 0.63 eV off, against 1.03 eV for predicting no change, but among the metal oxides alone it was hardly better than predicting no change. Barriers for electrons failed the same check (1.6 eV off, no better than no change), and oxynitrides, the interface's own dipole and the other properties are unchecked.", "properties": {"barrier for holes": {"bar": "missed, with an error in a change of 0.63 eV, where 0.5 was allowed and predicting no change gives 1.03", "least_change_taken_as_resolved": "0.65 eV"}}, "failed": {"barrier for electrons": "an error in a change of 1.63 eV, against a bar of 0.50 and 1.60 for predicting no change"}}, "known_limit": "Against 12 measured cases on GaN and SiC, ten of this method's conduction edges were within about 0.8 eV, as often high as low. MgO's was about 3 eV too low, and that of an oxide of Al and Ti 1.5 eV too high. So a change in the barrier for electrons between insulators was no better than predicting none.", "caveats": ["By our own rule, a cell is partly crystallised if its cations' strongest Bragg peak is over half a perfect crystal's. Glassy ones have 0.15 to 0.4 of it, and some lie between.", "The hybrid's gaps of these glasses can miss those of real films by about 2 eV either way. Silica's is 9.9 eV against a measured 8.9 (Afanas'ev and Stesmans, 2000), and MgO's barriers on GaN are 2.3 eV for holes and 0.1 for electrons, against a measured 1.2 and 2.8 (Supardan and colleagues, 2019)."], "quench_ps": 13.8, "partly_crystallised": false, "density_g_cm3": 2.796, "optical_permittivity_zz": 2.593, "gap_ev": {"r2scan": 4.336, "hse06": 5.409, "dielectric_dependent_pbe0": 7.517, "dielectric_dependent_pbe0_with_vibrations": 7.279}, "cations": {"Al": {"anions_around": 4.26, "median_bond_angstrom": 1.791}}, "largest_force_left_ev_angstrom": 0.049, "structure_from_learned_potential": {"lattice_angstrom": [[11.495, 0.0, 0.0], [0.0, 11.495, 0.0], [0.0, 0.0, 11.495]], "sites_fractional": [["O", 0.6956, 0.0661, 0.0188], ["O", 0.6274, 0.1695, 0.2505], ["Al", 0.6947, 0.8185, 0.7125], ["O", 0.9737, 0.449, 0.1104], ["Al", 0.1755, 0.5153, 0.8261], ["O", 0.8077, 0.5074, 0.9971], ["O", 0.9772, 0.0184, 0.7324], ["Al", 0.7914, 0.8707, 0.4946], ["Al", 0.3449, 0.008, 0.3396], ["O", 0.0412, 0.2302, 0.4541], ["O", 0.7305, 0.3276, 0.6317], ["O", 0.6133, 0.7935, 0.2503], ["Al", 0.8655, 0.5349, 0.4863], ["Al", 0.1786, 0.172, 0.4809], ["O", 0.2252, 0.3799, 0.8588], ["Al", 0.9389, 0.4411, 0.9565], ["O", 0.3134, 0.5269, 0.1096], ["Al", 0.6331, 0.4278, 0.7043], ["O", 0.7123, 0.7442, 0.571], ["Al", 0.8118, 0.0113, 0.1024], ["O", 0.7799, 0.1865, 0.4305], ["O", 0.7528, 0.4821, 0.783], ["O", 0.1486, 0.3771, 0.273], ["Al", 0.9896, 0.6852, 0.8227], ["O", 0.5586, 0.5297, 0.6298], ["O", 0.2197, 0.765, 0.0781], ["Al", 0.4973, 0.7474, 0.8682], ["O", 0.1313, 0.4525, 0.5179], ["O", 0.2633, 0.626, 0.8796], ["O", 0.5265, 0.2911, 0.0699], ["O", 0.8548, 0.6909, 0.892], ["Al", 0.3436, 0.6559, 0.4217], ["Al", 0.3929, 0.484, 0.2249], ["O", 0.392, 0.0059, 0.6418], ["O", 0.2367, 0.0315, 0.447], ["O", 0.6323, 0.6992, 0.8032], ["Al", 0.4454, 0.9455, 0.7808], ["Al", 0.0458, 0.3307, 0.1786], ["O", 0.7261, 0.2942, 0.0149], ["O", 0.3329, 0.5129, 0.3668], ["Al", 0.8316, 0.4953, 0.1437], ["O", 0.4139, 0.3374, 0.2451], ["Al", 0.8256, 0.0057, 0.7606], ["Al", 0.2185, 0.4109, 0.3969], ["O", 0.4586, 0.0556, 0.0896], ["O", 0.4553, 0.9331, 0.4188], ["Al", 0.5413, 0.9857, 0.5533], ["O", 0.1072, 0.7869, 0.8651], ["Al", 0.5553, 0.0233, 0.9775], ["O", 0.7653, 0.8956, 0.847], ["Al", 0.9073, 0.2517, 0.3713], ["O", 0.1697, 0.1235, 0.6281], ["Al", 0.225, 0.8125, 0.2257], ["Al", 0.8061, 0.194, 0.936], ["O", 0.2251, 0.684, 0.5026], ["O", 0.0273, 0.5349, 0.8721], ["O", 0.672, 0.9702, 0.4462], ["O", 0.9062, 0.0928, 0.0014], ["O", 0.8194, 0.8558, 0.0957], ["O", 0.5962, 0.1303, 0.6048], ["O", 0.981, 0.6386, 0.4645], ["Al", 0.0071, 0.3623, 0.5434], ["Al", 0.6668, 0.2429, 0.5201], ["O", 0.9621, 0.8883, 0.5029], ["O", 0.9616, 0.7482, 0.6901], ["O", 0.3001, 0.189, 0.0495], ["Al", 0.7127, 0.0769, 0.3371], ["Al", 0.3057, 0.0282, 0.0612], ["O", 0.5104, 0.0873, 0.84], ["O", 0.4465, 0.6912, 0.0025], ["O", 0.5672, 0.8994, 0.6798], ["Al", 0.0551, 0.1159, 0.002], ["Al", 0.3022, 0.6455, 0.0234], ["O", 0.9322, 0.2441, 0.2267], ["Al", 0.6618, 0.2783, 0.1562], ["Al", 0.6706, 0.5341, 0.2925], ["Al", 0.1773, 0.8709, 0.9703], ["O", 0.5776, 0.3156, 0.8028], ["O", 0.8168, 0.0202, 0.2491], ["O", 0.5493, 0.3058, 0.4534], ["O", 0.3524, 0.7529, 0.2986], ["Al", 0.1089, 0.6048, 0.5543], ["O", 0.9218, 0.4783, 0.622], ["O", 0.286, 0.2804, 0.4531], ["Al", 0.7735, 0.7974, 0.9624], ["Al", 0.6047, 0.1678, 0.7541], ["O", 0.2871, 0.9548, 0.2084], ["Al", 0.2497, 0.9907, 0.6005], ["Al", 0.613, 0.6318, 0.5365], ["O", 0.1725, 0.8731, 0.6608], ["O", 0.0959, 0.7951, 0.2953], ["O", 0.1233, 0.157, 0.8671], ["Al", 0.5583, 0.6133, 0.0677], ["O", 0.6756, 0.6967, 0.0222], ["O", 0.8349, 0.7988, 0.3569], ["O", 0.0885, 0.2599, 0.0498], ["O", 0.9807, 0.275, 0.6715], ["O", 0.3036, 0.9485, 0.9265], ["O", 0.4959, 0.6887, 0.4515], ["O", 0.5371, 0.5552, 0.213], ["O", 0.3994, 0.14, 0.299], ["Al", 0.2296, 0.7451, 0.7603], ["Al", 0.209, 0.2648, 0.9495], ["Al", 0.8591, 0.3733, 0.7242], ["O", 0.5317, 0.8886, 0.9107], ["Al", 0.059, 0.1532, 0.7283], ["O", 0.1291, 0.9941, 0.0499], ["O", 0.7831, 0.6186, 0.2209], ["O", 0.3794, 0.7911, 0.7727], ["O", 0.7557, 0.1387, 0.798], ["O", 0.8978, 0.316, 0.8732], ["O", 0.7245, 0.4074, 0.2199], ["O", 0.9041, 0.398, 0.424], ["Al", 0.0133, 0.882, 0.6479], ["Al", 0.5939, 0.3564, 0.9512], ["O", 0.7137, 0.5534, 0.4392], ["O", 0.788, 0.9307, 0.6381], ["Al", 0.4269, 0.2032, 0.1508], ["Al", 0.7223, 0.5895, 0.8942], ["Al", 0.4982, 0.8035, 0.3425], ["Al", 0.4259, 0.2677, 0.381], ["Al", 0.7611, 0.7783, 0.2242], ["Al", 0.986, 0.7812, 0.3928], ["O", 0.1527, 0.6126, 0.7033], ["O", 0.5861, 0.5065, 0.9575]]}, "structure_after_r2scan": {"lattice_angstrom": [[11.362, -0.182, -0.24], [-0.182, 11.565, 0.172], [-0.24, 0.172, 11.532]], "sites_fractional": [["O", 0.694, 0.068, 0.0133], ["O", 0.6203, 0.1726, 0.2428], ["Al", 0.7017, 0.8164, 0.7086], ["O", 0.9779, 0.4524, 0.1084], ["Al", 0.1682, 0.5212, 0.8284], ["O", 0.8027, 0.5057, 0.9991], ["O", 0.9807, 0.0191, 0.7369], ["Al", 0.7913, 0.8735, 0.4915], ["Al", 0.3379, 0.0071, 0.345], ["O", 0.0397, 0.2316, 0.46], ["O", 0.7334, 0.3266, 0.6336], ["O", 0.6104, 0.7984, 0.244], ["Al", 0.8721, 0.5341, 0.4878], ["Al", 0.1776, 0.1711, 0.4843], ["O", 0.2189, 0.3886, 0.8693], ["Al", 0.9322, 0.444, 0.9564], ["O", 0.3077, 0.5263, 0.112], ["Al", 0.6367, 0.4256, 0.6999], ["O", 0.7132, 0.7468, 0.5684], ["Al", 0.8095, 0.0124, 0.1031], ["O", 0.7774, 0.1896, 0.428], ["O", 0.757, 0.4855, 0.7813], ["O", 0.1463, 0.3759, 0.2789], ["Al", 0.9799, 0.6896, 0.8272], ["O", 0.5612, 0.5254, 0.6212], ["O", 0.2106, 0.7609, 0.0826], ["Al", 0.4989, 0.7466, 0.8712], ["O", 0.1388, 0.4511, 0.5208], ["O", 0.2538, 0.634, 0.8856], ["O", 0.5272, 0.2952, 0.068], ["O", 0.8531, 0.6936, 0.904], ["Al", 0.3511, 0.6499, 0.4153], ["Al", 0.3923, 0.478, 0.225], ["O", 0.3941, 0.9999, 0.6328], ["O", 0.2297, 0.033, 0.4477], ["O", 0.6308, 0.7006, 0.8018], ["Al", 0.4575, 0.9405, 0.7689], ["Al", 0.0446, 0.3309, 0.1783], ["O", 0.7264, 0.292, 0.0105], ["O", 0.3398, 0.5068, 0.3664], ["Al", 0.8383, 0.5021, 0.1447], ["O", 0.4138, 0.3328, 0.2424], ["Al", 0.8264, 0.009, 0.7581], ["Al", 0.2213, 0.4089, 0.4022], ["O", 0.4627, 0.0534, 0.0903], ["O", 0.4504, 0.9263, 0.418], ["Al", 0.5418, 0.9835, 0.5468], ["O", 0.1013, 0.7899, 0.8641], ["Al", 0.5498, 0.0218, 0.975], ["O", 0.7695, 0.8949, 0.8432], ["Al", 0.9064, 0.2579, 0.3717], ["O", 0.1741, 0.1206, 0.6321], ["Al", 0.2204, 0.8106, 0.2268], ["Al", 0.802, 0.1908, 0.9362], ["O", 0.2395, 0.6787, 0.4988], ["O", 0.0188, 0.5391, 0.8691], ["O", 0.6698, 0.9718, 0.4414], ["O", 0.9054, 0.0944, 0.005], ["O", 0.8142, 0.8587, 0.0969], ["O", 0.5961, 0.1298, 0.5988], ["O", 0.9874, 0.6416, 0.4685], ["Al", 0.011, 0.3612, 0.5489], ["Al", 0.6702, 0.2445, 0.5178], ["O", 0.9629, 0.8908, 0.5034], ["O", 0.9401, 0.7533, 0.6967], ["O", 0.3031, 0.1859, 0.0558], ["Al", 0.7088, 0.0803, 0.3325], ["Al", 0.3056, 0.027, 0.065], ["O", 0.5089, 0.083, 0.8316], ["O", 0.4443, 0.6878, 0.0028], ["O", 0.5739, 0.8986, 0.6747], ["Al", 0.0562, 0.1152, 0.0056], ["Al", 0.2967, 0.6491, 0.0297], ["O", 0.9237, 0.2513, 0.2273], ["Al", 0.6685, 0.2821, 0.1517], ["Al", 0.6762, 0.5292, 0.2911], ["Al", 0.1697, 0.8702, 0.9746], ["O", 0.5779, 0.312, 0.7973], ["O", 0.8119, 0.0265, 0.2485], ["O", 0.5547, 0.3123, 0.4488], ["O", 0.3516, 0.7474, 0.2914], ["Al", 0.1218, 0.6024, 0.5512], ["O", 0.9289, 0.4752, 0.6235], ["O", 0.2893, 0.2778, 0.4552], ["Al", 0.7688, 0.7987, 0.963], ["Al", 0.6043, 0.1671, 0.7479], ["O", 0.2844, 0.9539, 0.212], ["Al", 0.246, 0.9876, 0.6007], ["Al", 0.6191, 0.6294, 0.5304], ["O", 0.1659, 0.8706, 0.6616], ["O", 0.0933, 0.7987, 0.2991], ["O", 0.1253, 0.162, 0.8743], ["Al", 0.5554, 0.6028, 0.0623], ["O", 0.672, 0.6924, 0.0207], ["O", 0.8322, 0.8003, 0.3577], ["O", 0.0909, 0.2564, 0.0588], ["O", 0.9864, 0.2738, 0.6773], ["O", 0.3002, 0.9435, 0.9386], ["O", 0.5036, 0.6874, 0.4422], ["O", 0.54, 0.5478, 0.2094], ["O", 0.4032, 0.1364, 0.3068], ["Al", 0.2253, 0.7494, 0.7657], ["Al", 0.2103, 0.2701, 0.9599], ["Al", 0.865, 0.3734, 0.7268], ["O", 0.5375, 0.8874, 0.909], ["Al", 0.0664, 0.152, 0.732], ["O", 0.1224, 0.9894, 0.051], ["O", 0.7872, 0.6205, 0.2209], ["O", 0.3792, 0.794, 0.7735], ["O", 0.7561, 0.1376, 0.795], ["O", 0.8967, 0.3177, 0.8755], ["O", 0.7311, 0.4089, 0.2188], ["O", 0.9066, 0.4004, 0.4262], ["Al", 0.0038, 0.8835, 0.6531], ["Al", 0.5921, 0.3545, 0.9454], ["O", 0.7195, 0.5534, 0.4383], ["O", 0.7939, 0.9348, 0.6337], ["Al", 0.4406, 0.1978, 0.1573], ["Al", 0.7197, 0.5896, 0.8923], ["Al", 0.4982, 0.8063, 0.3359], ["Al", 0.4258, 0.2671, 0.381], ["Al", 0.7576, 0.7779, 0.2231], ["Al", 0.9856, 0.7858, 0.3968], ["O", 0.1516, 0.6177, 0.7012], ["O", 0.5801, 0.5039, 0.9486]]}, "run_times": ["r²SCAN and HSE06 on the channel's crystal in our DFT code (8 atoms): 8 s on 16 vCPUs (Intel Xeon).", "melt and quench of the insulator on the channel with PET-MAD, 10 runs (295 atoms): 689 to 2,245 s each on 16 vCPUs (AMD EPYC, Intel Xeon).", "r²SCAN relaxation of the stack in our DFT code, 10 runs (391 atoms): 114 to 280 s each on 16 vCPUs (AMD EPYC, Intel Xeon).", "melt, quench and vibrations of the glass with PET-MAD, on its energy's gradient, 6 runs (125 atoms): 4,815 to 4,886 s each on 4 vCPUs (AMD EPYC).", "r²SCAN relaxation of the glass in our DFT code, 6 runs (125 atoms): 53 to 286 s each on 16 vCPUs (AMD EPYC).", "levels of the glass in our DFT code, once with HSE06 and twice with dielectric-dependent PBE0, 6 runs (125 atoms): 140 to 307 s each on 16 vCPUs (AMD EPYC, Intel Xeon)."]}